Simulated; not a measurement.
{"formula": "ScV2O6", "space_group": "Cm", "property": "quasiparticle band gap", "method": {"name": "G₀W₀ from HSE06, without phonons or spin–orbit coupling, but for the values that name the coupling", "program": "VASP 6.6.1", "known_error": "In our tests on 15 magnetic insulators of 3d metals, G₀W₀ from HSE06 was within 0.45 eV of the measured gap, mostly an optical one, in five of divalent manganese, and 0.8 to 1.8 eV too wide in the others, but in one more, which r²SCAN leaves nearly without a gap, it was 1.1 eV too narrow."}, "notes": ["The d orbitals of V are filled as in the ground state, but neither HSE06 nor G₀W₀ has a U.", "The least direct gap is taken within one spin.", "HSE06 can hold up moments and open a false gap in a compound that is really a metal, as many with one d electron or a mixed valence are.", "VASP gives the quasiparticle levels, in the ground state's magnetic order, and our own scripts extrapolate them in k-points and basis and interpolate them between k-points.", "Coordinates of k are in the reciprocal axes of the conventional cell.", "The remaining notes are on the crystal's structure and ground state.", "r²SCAN+U can choose the wrong magnetic order, or give one to a crystal that really has none.", "A U can give moments to a compound with one d electron that really has none, as it does the metal SrVO₃, and VO₂, whose ions really pair."], "caution": "The crystal's structure or ground state is in some doubt; see the notes after the results.", "structure": {"cell": {"a": 10.079, "b": 3.489, "c": 6.944, "beta": 100}, "sites": [["Sc", "2a", 0, 0, 0], ["V", "2a", 0.2389, 0, 0.6654], ["V", "2a", 0.7427, 0, 0.3028], ["O", "2a", 0.0962, 0, 0.7479], ["O", "2a", 0.1959, 0, 0.3747], ["O", "2a", 0.3692, 0, 0.8594], ["O", "2a", 0.6008, 0, 0.0918], ["O", "2a", 0.7718, 0, 0.5945], ["O", "2a", 0.8866, 0, 0.2184]], "relaxed_in": "r²SCAN+U (U = 1 eV on V)", "starting_structure": "a calculated one from the Alexandria database"}, "values": {"band_gap_eV": 2.28, "gap_type": "indirect, but nearly direct", "valence_top_at": "zone-boundary point k = (0.5, 0.5, 0)", "conduction_bottom_at": "Γ", "least_direct_gap_eV": 2.39, "least_direct_gap_at": "zone-boundary point k = (0.5, 0.5, 0)", "numerical_error_eV": 0.13, "band_gap_with_spin_orbit_eV": 2.27, "band_gap_in_HSE06_eV": 1.99, "distance_between_the_two_spins'_valence_tops_eV": 2.41, "distance_between_the_two_spins'_conduction_bottoms_eV": 0.0, "quasiparticle_weight_at_valence_top": 0.74, "quasiparticle_weight_at_conduction_bottom": 0.74}, "ground_state": {"method": "r²SCAN+U", "program": "our DFT code", "energy_above_hull_meV_per_atom": 56, "band_gap_eV": 0.65, "magnetic_order": "ferromagnetic", "kind_of_order_is_decided_in_this_method": false}, "notes_on_the_results": {"notes": ["Both edges belong to the majority spin.", "The valence top of the majority spin lies 2.41 eV above the other spin's, and the two spins' conduction bottoms are level. So either spin may have the conduction bottom, whichever is named here.", "By their charge within the atoms' spheres, the states at the top are 70% V d and 17% O p, and those at the bottom 70% V d and 13% O p. In these runs HSE06's own gap is 1.99 eV. The electrons' permittivity ε∞, in the RPA on HSE06's orbitals, is 3.6 on the finest mesh. The quasiparticles' weights Z are 0.74 at the top and 0.74 at the bottom.", "Convergence: meshes of 9 and 24 k-points, with the screening and the empty bands cut off at 100 eV, put the two edge states 2.37 eV apart. Extrapolating the mesh changes that by −0.01 eV, and extrapolating the basis by −0.07 eV. These steps are numerical, and only their sum is G₀W₀'s gap. The basis's effect was found by G₀W₀ from r²SCAN+U on a coarse mesh, with cutoffs of up to 400 eV, and carried to these states by a fit on their orbitals. The gap's numerical error is about ±0.13 eV, mostly from the basis.", "With spin–orbit coupling and the spins along c, the gap is 2.27 eV. The shifts are those of like states in self-consistent r²SCAN+U, at the edges' k-points and others near them in energy. That run has a U of 4 eV, starts from the collinear filling of the d orbitals, and tries no other.", "The remaining notes are on the crystal's structure and ground state.", "The magnetic order is undecided, since the lowest states are too close to rank with confidence."]}, "run_times": {"this_property": ["Our DFT code, r²SCAN+U single point with band energies (9 atoms, 384 k-points, bands at 8 k-points, spin-polarised): 15 s on 16 vCPUs (AMD EPYC)."]}}